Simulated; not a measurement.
{"formula": "Zn4P6ON12", "space_group": "I-43m", "property": "point defect", "of": {"defect": "F on O's site"}, "method": {"name": "r²SCAN supercell at one k-point, searched from several starting structures in PBEsol, relaxed in VASP, given its energies by single points in our DFT code, corrected for its size, and set against HSE06's band edges", "program": "VASP 6.6.1 for the supercells' structures, with our DFT code for their energies, our DFT code for the band edges and the permittivity, and pydefect 0.10.1 for the correction", "known_error": "Twenty donors' levels were 0.15 eV from measured ones on average, but the seven deeper than 0.1 eV were 0.4 off and the worst 1.4; formation energies were 0.5 eV off for Schottky and Frenkel pairs, nearly all in halides, and a like calculation of neutral oxygen vacancies was 0.8 eV off. All those tests but the oxygen vacancies' had VASP's energies for the supercells, and not our DFT code's. The cells weren't relaxed again in our DFT code, which would usually change the energies only slightly. A capture's relaxation and emission peak are more sensitive to that."}, "notes": ["Charges from +1 to −1 were calculated, in a supercell of 92 atoms whose images lie 11.3 Å apart. There, at one mean-value k-point, away from Γ, VASP relaxed twelve defect structures with PBEsol, and then, with r²SCAN, the best at each charge that the defect held. A relaxation stops, often at its first step in the second functional, once it is predicted to gain under 4 meV more in the first or 8 meV in the second, and that gain is counted. One that runs out of steps may have up to 50 meV left. The size correction (after Kumagai and Oba) uses a static permittivity of 8.6.", "The remaining notes are on the crystal's structure and ground state.", "The gap in r²SCAN is typically 20 to 30% too narrow, by our tests."], "caution": "Some of these results are doubtful; see the notes after them.", "values": {"host_band_gap_eV": 4.64, "stable_charges": [1, -1], "transition_levels": [{"charges": "+1/-1", "above_valence_band_eV": 3.16, "below_conduction_band_eV": 1.48}], "formation_energy_with_fermi_level_at_valence_band_top_eV": {"+1": -1.58, "0": 1.69, "-1": 4.74}, "formation_energy_with_fermi_level_in_mid_gap_eV": 0.74, "growth_for_these_energies": {"chemical_potentials_from_elements_at_0_K_eV": {"F": -3.95, "O": -3.27}, "in_equilibrium_with": ["solid Zn₂PN₃ from the Materials Project", "solid Zn₃(PO₄)₂ from the Materials Project", "solid ZnP₂ from the Materials Project", "solid Zn₂(PO₄)F (structure by analogy)"]}, "capture_of_a_carrier": {"charge_before": -1, "captures": "hole", "zero_phonon_line_eV": 3.05, "relaxation_energy_eV": 1.28, "mean_phonon_energy_meV": 37, "huang_rhys_factor": 35.0, "classical_barrier_to_nonradiative_capture_eV": 0.61, "emission_peak_if_radiative_eV": 1.77, "emission_width_at_300_K_eV": 0.65}}, "structure": {"cell": {"a": 8.023}, "sites": [["Zn", "8c", 0.1483, 0.1483, 0.1483], ["P", "12d", 0.25, 0.5, 0], ["O", "2a", 0, 0, 0], ["N", "24g", 0.1374, 0.1374, 0.4015]], "relaxed_in": "r²SCAN", "starting_structure": "a calculated one from the Materials Project"}, "ground_state": {"method": "r²SCAN", "program": "our DFT code", "energy_above_hull_meV_per_atom": 0, "magnetic_order": "none"}, "notes_on_the_results": {"notes": ["Aligned by the mean electrostatic potential, HSE06's valence-band top lies 0.68 eV below r²SCAN's, and its conduction-band bottom 0.44 eV above r²SCAN's, whose gap is 3.53 eV with the supercell's settings. Unless it is said below, a deep level stays put while those edges move, so its depth changes by that edge's shift.", "The formation energies and levels are from single points in our DFT code with r²SCAN, at the same k-point, on the structures that VASP relaxed: the perfect cell's and the defect's at charges of +1, 0 and −1. The elements' energies are our DFT code's too, as the chemical potentials are. The structures, the spins, the orbitals that decide which states count and the relaxation that follows a capture are VASP's. So are r²SCAN's own gap and band edges above, and the energy by which the perfect crystal traps a carrier, which therefore compares only roughly with the energies here.", "The level (+1/−1) takes more than one electron at once (negative U), and there the charge 0 lies 0.11 eV higher.", "At a charge of +1, it has 3 Zn at 2.17 Å, where O had 4 Zn at 2.06 Å (of which 1 Zn is now 2.99 Å away), and lies 0.4 Å off the site. At a charge of −1, it has 3 Zn at 2.05 to 2.09 Å, where O had 4 Zn at 2.06 Å (of which 1 Zn is now 3.18 Å away), and lies 1.4 Å off the site.", "By these energies the crystal can't form from N₂ and O₂ at 1000 K and 1 bar (−1.03 eV for N and −1.10 eV for O), so the growth that needs the least of those gases is taken, whether or not it is the best.", "At a charge of −1 the defect can capture a hole from the valence-band top, which frees 3.05 eV. The atoms then move, by 4.3 amu^½ Å in mass-weighted distance, and give 1.28 eV to phonons, so the emission peaks at 1.77 eV. Of that relaxation, 0.24 eV is the correction for the cell's size, mostly for the ions' polarisation beyond it. The motion and its forces are only those within the cell. By the forces that set off that motion, the phonons' mean energy is 37 meV, and so the Huang–Rhys factor is 35. That makes the band 0.51 eV wide at half its height in the cold, and 0.65 eV at 300 K. The two states' parabolas cross 0.61 eV up, which is the classical barrier to capture without light. Any error in HSE06's gap passes into these energies. This capture is at the level (0/−1), 3.05 eV above the valence-band top and 1.59 eV below the conduction-band bottom. That isn't among the levels above, since the state at a charge of 0 misses being stable by 0.11 eV where it comes nearest. In that state, with one unpaired electron and 43% of the atoms' spin on one Zn, it has 3 Zn at 2.07 Å, where O had 4 Zn at 2.06 Å (of which 1 Zn is now 3.02 Å away), and lies 0.9 Å off the site. Stiff modes rule the phonons' mean energy, so the Huang–Rhys factor is a lower bound. The hole is taken from its band's edge, though by this method it first traps itself in this crystal, by perhaps 0.27 eV, which would lower the zero-phonon line by as much. In our tests in GaN, this method's emission peaks were 0.15 to 0.9 eV too low.", "With the Fermi level less than 1.58 eV above the valence-band top its energy is below zero, so it would form until it had pushed the Fermi level back.", "Only the nearest neighbours are listed, so longer bonds may be left out. HSE06 often makes so wide a gap too narrow, by a few tenths of an eV or, in the widest, by over 2 eV, so levels may lie further from one edge or both than is given, and one just inside the true gap may be missed. The edges' error also passes into the formation energies of charged states, and of those with a shallow or localised carrier."]}, "run_times": {"this_property": ["Our DFT code, r²SCAN single point, 5 runs: from 6 s (23 atoms, 32 k-points) to 74 s (92 atoms, 1 k-point, spin-polarised) on 4 vCPUs (Intel Xeon), summing to 3.1 min.", "Our DFT code, HSE06 single point with band energies (23 atoms, 3×3×3 k-mesh, bands at 4 k-points): 37 s on 16 vCPUs (AMD EPYC).", "Our DFT code, r²SCAN single point with band energies (23 atoms, 5×5×5 k-mesh, bands at 4 k-points): 12 s on 4 vCPUs (Intel Xeon 6975P-C).", "Our DFT code, r²SCAN DFPT Γ-point phonons, permittivity and Born charges with their ground state (23 atoms, 32 k-points, further k-points of its own for the field's response): 49 s on 16 vCPUs (AMD EPYC).", "pydefect, finite-size charge corrections, 11 runs: 2 to 3 s each on 4 vCPUs, summing to 24 s.", "Its runs, timed or not, include those on the perfect crystal, and any on an element, but not those behind its hull of competing phases."]}}